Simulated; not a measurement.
{"formula": "Sc3Zn2Al", "space_group": "P4/mmm", "property": "relaxed structure and formation energy", "method": {"name": "r²SCAN", "program": "dft", "known_error": "On alloys and other crystals with few anions or none in our tests, it missed measured formation enthalpies by 0.05 eV per atom and volumes by 1.5% on average. Its competing phases and elements may have used any of our builds. Put on one zero, their energies agreed within 0.13 meV per atom in nine of ten, but about one magnetic run in fifty ended in another state."}, "notes": ["A learned potential took the relaxation's first steps, and DFT finished it. No distortion of lower symmetry was looked for, except any that an order of spins or orbitals brings, so the crystal may be unstable against one.", "The hull is built from a list of measured and predicted phases of these elements, in the same method. Most of those were relaxed by a learned potential and then loosely by DFT, which in a few left the potential's cell as it was.", "In our tests the cohesive energies of 22 transition metals missed by 0.4 eV per atom on average, and a compound carries its elements' errors in proportion.", "The states at the Fermi level are averaged over about 0.1 eV.", "A label such as Sc1 counts that element's sites, in the structure's order.", "The formation energy is relative to hcp Sc (ferromagnetic in r²SCAN, unlike the real metal; the moments lower that metal by about 40 meV per Sc atom), hcp Zn and fcc Al."], "values": {"formation_energy_eV_per_atom": -0.434, "energy_above_hull_meV_per_atom": 0, "cohesive_energy_eV_per_atom": 3.54, "band_gap_eV": 0.0, "states_at_fermi_level_per_eV_per_atom": 0.72, "unenhanced_sommerfeld_coefficient_mJ_per_K2_per_mol_of_atoms": 1.69, "density_g_per_cm3": 4.32, "volume_Å3_per_atom": 18.73, "magnetic_order": "none", "dimensions_of_bonding": 3, "is_polar": false, "nearest_neighbours_Å": {"Sc–Zn": 2.88, "Sc–Al": 2.94}, "neighbours": {"Sc1": "8 Zn at 2.88 Å and 6 Sc (2 at 3.29 and 4 at 3.34 Å)", "Sc2": "4 Zn at 2.88 Å, 4 Al at 2.94 Å and 6 Sc (1 at 3.29, 4 at 3.34 and 1 at 3.50 Å)", "Zn": "8 Sc at 2.88 Å and 5 Zn (1 at 3.30 and 4 at 3.34 Å)", "Al": "8 Sc at 2.94 Å"}, "shortest_distances_of_other_pairs_Å": {"Al–Al": 3.34, "Zn–Al": 3.39}, "lowest_mixture_of_other_formulas": [{"formula": "Sc4Zn3Al", "space_group": "R-3m", "share_of_atoms": 0.857, "formation_energy_eV_per_atom": -0.428, "structure_is_from": "Alexandria"}, {"formula": "Sc6ZnAl5", "space_group": "Cmmm", "share_of_atoms": 0.143, "formation_energy_eV_per_atom": -0.469, "structure_is_from": "Alexandria"}], "energy_above_that_mixture_meV_per_atom": 0}, "structure": {"cell": {"a": 3.338, "c": 10.087}, "sites": [["Sc", "1a", 0, 0, 0], ["Sc", "2g", 0, 0, 0.3266], ["Zn", "2h", 0.5, 0.5, 0.1637], ["Al", "1d", 0.5, 0.5, 0.5]], "relaxed_in": "r²SCAN", "before_relaxation": {"source": "a calculated one from the Alexandria database", "space_group": "P4/mmm", "cell": {"a": 3.36, "c": 10.091}, "sites": [["Sc", "1a", 0, 0, 0], ["Sc", "2g", 0, 0, 0.3277], ["Zn", "2h", 0.5, 0.5, 0.1641], ["Al", "1d", 0.5, 0.5, 0.5]]}}, "notes_on_the_results": {"notes": ["Another structure of this formula, one from Alexandria in space group Cmmm, is level with the crystal, and has nearly the same volume.", "No lower state came from starting with parallel or opposed spins."]}, "run_times": {"relaxation_and_ground_state": ["The learned potential PET-MAD, first guess at the structure, which DFT may not use (6 atoms): 11 s on 4 vCPUs (AMD EPYC).", "r²SCAN single point, 10 runs: from 8 s (6 atoms, 392 k-points, light settings) to 24 s (12 atoms, 196 k-points, spin-polarised, light settings) on 4 vCPUs (AMD EPYC), summing to 2.2 min.", "r²SCAN single point (12 atoms, 200 k-points, spin-polarised, light settings): 15 s on 16 vCPUs (AMD EPYC).", "r²SCAN relaxation (6 atoms, 324 k-points, 5 steps): 15 s on 4 vCPUs (AMD EPYC).", "r²SCAN single point with band energies (6 atoms, 392 k-points, bands at 196 k-points): 19 s on 4 vCPUs (AMD EPYC).", "Together these used 16 vCPU-minutes."]}}